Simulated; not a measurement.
{"series": "Ions by the loss of F from ZrH₃₋ₙFₙ, in the gas", "what_changes": "the number of H ligands that F replaces, n", "about": "These values are gathered from the members' own records, and the series may have further members that aren't given here. A pair of members is compared in the methods that have both. The methods disagree on it if two put it in opposite orders, each by more than any stated margin, and it's otherwise too close to tell if one is within that margin. Signs are counted likewise. A percentage is null where the mean size is within the margin. Agreement between methods doesn't show that they're right.", "quantities": [{"quantity": "the threshold at 0 K of dissociative attachment, with the electron on what is lost, in eV", "methods_and_checks": ["A threshold is the least energy that an electron has to bring for the parts at rest, with no barrier or resonance calculated, and a negative one means that the step gives out energy. Single points in PySCF, in a triple-zeta basis with diffuse functions (quadruple zeta for CCSD(T)), on ωB97X-D3(BJ) structures, with a shared spin–orbit shift and, unless the value is vertical, zero-point energy. A member may never have been made. Each ion has the lowest form that any start reached. Other isomers weren't searched for, and may lie lower. Thresholds of attachment aren't checked against measurements."], "members": [{"member": "e⁻ + ZrH2F → ZrH2 + F⁻", "ωB97M-V": 3.6, "PBE0-D3(BJ)": 3.52, "r²SCAN-D4": 3.57, "B2GP-PLYP-D3(BJ)": 3.59, "CCSD(T)": 3.66}, {"member": "e⁻ + ZrHF2 → ZrHF + F⁻", "ωB97M-V": 3.6, "PBE0-D3(BJ)": 3.54, "r²SCAN-D4": 3.6, "B2GP-PLYP-D3(BJ)": 3.62, "CCSD(T)": 3.67}, {"member": "e⁻ + ZrF3 → ZrF2 + F⁻", "note": "The singlet of ZrF2 lies too close to its triplet to be sure of its spin.", "ωB97M-V": 3.6, "PBE0-D3(BJ)": 3.55, "r²SCAN-D4": 3.62, "B2GP-PLYP-D3(BJ)": 3.58, "CCSD(T)": 3.63}], "agreement": {"margin": 0.05, "all methods": {"on_each_member's_sign": {"agree": 3, "disagree": 0}, "on_each_pair's_order": {"agree": 0, "disagree": 0, "too_close_to_tell": 3}}, "PBE0-D3(BJ) against ωB97M-V": {"on_each_member's_sign": {"agree": 3, "disagree": 0}, "on_each_pair's_order": {"agree": 0, "disagree": 0, "too_close_to_tell": 3}, "mean_difference": -0.0633, "mean_absolute_difference_as_percent_of_the_mean_size": 1.8, "mean_absolute_difference_in_changes_between_members_as_percent_of_their_mean_size": null}, "r²SCAN-D4 against ωB97M-V": {"on_each_member's_sign": {"agree": 3, "disagree": 0}, "on_each_pair's_order": {"agree": 0, "disagree": 0, "too_close_to_tell": 3}, "mean_difference": -0.00333, "mean_absolute_difference_as_percent_of_the_mean_size": 0.5, "mean_absolute_difference_in_changes_between_members_as_percent_of_their_mean_size": null}, "B2GP-PLYP-D3(BJ) against ωB97M-V": {"on_each_member's_sign": {"agree": 3, "disagree": 0}, "on_each_pair's_order": {"agree": 0, "disagree": 0, "too_close_to_tell": 3}, "mean_difference": -0.00333, "mean_absolute_difference_as_percent_of_the_mean_size": 0.5, "mean_absolute_difference_in_changes_between_members_as_percent_of_their_mean_size": null}, "CCSD(T) against ωB97M-V": {"on_each_member's_sign": {"agree": 3, "disagree": 0}, "on_each_pair's_order": {"agree": 0, "disagree": 0, "too_close_to_tell": 3}, "mean_difference": 0.0533, "mean_absolute_difference_as_percent_of_the_mean_size": 1.5, "mean_absolute_difference_in_changes_between_members_as_percent_of_their_mean_size": null}}}, {"quantity": "the threshold at 0 K of dissociative ionisation, in eV", "methods_and_checks": ["A threshold is the least energy that an electron has to bring for the parts at rest, with no barrier or resonance calculated, and a negative one means that the step gives out energy. Single points in PySCF, in a triple-zeta basis with diffuse functions (quadruple zeta for CCSD(T)), on ωB97X-D3(BJ) structures, with a shared spin–orbit shift and, unless the value is vertical, zero-point energy. A member may never have been made. Each ion has the lowest form that any start reached. Other isomers weren't searched for, and may lie lower. The check that follows covers only the members that are marked as within it. On 16 measured thresholds of dissociative ionisation (of halomethanes, three hydrides and three carbonyls), ωB97M-V is off by a mean of 0.25 eV (2.1%), which passes the limit of 3% that was set beforehand, as do its trends."], "members": [{"member": "e⁻ + ZrH2F → ZrH2⁺ + F + 2 e⁻", "ωB97M-V": 13.8, "PBE0-D3(BJ)": 13.77, "r²SCAN-D4": 14.01, "B2GP-PLYP-D3(BJ)": 13.9, "CCSD(T)": 13.97}, {"member": "e⁻ + ZrHF2 → ZrHF⁺ + F + 2 e⁻", "ωB97M-V": 13.88, "PBE0-D3(BJ)": 13.84, "r²SCAN-D4": 14.02, "B2GP-PLYP-D3(BJ)": 13.99, "CCSD(T)": 14.06}], "agreement": {"margin": 0.05, "all methods": {"on_each_member's_sign": {"agree": 2, "disagree": 0}, "on_each_pair's_order": {"agree": 0, "disagree": 0, "too_close_to_tell": 1}}, "PBE0-D3(BJ) against ωB97M-V": {"on_each_member's_sign": {"agree": 2, "disagree": 0}, "on_each_pair's_order": {"agree": 1, "disagree": 0}, "mean_difference": -0.035, "mean_absolute_difference_as_percent_of_the_mean_size": 0.3, "mean_absolute_difference_in_changes_between_members_as_percent_of_their_mean_size": 12.5}, "r²SCAN-D4 against ωB97M-V": {"on_each_member's_sign": {"agree": 2, "disagree": 0}, "on_each_pair's_order": {"agree": 0, "disagree": 0, "too_close_to_tell": 1}, "mean_difference": 0.175, "mean_absolute_difference_as_percent_of_the_mean_size": 1.3, "mean_absolute_difference_in_changes_between_members_as_percent_of_their_mean_size": 87.5}, "B2GP-PLYP-D3(BJ) against ωB97M-V": {"on_each_member's_sign": {"agree": 2, "disagree": 0}, "on_each_pair's_order": {"agree": 1, "disagree": 0}, "mean_difference": 0.105, "mean_absolute_difference_as_percent_of_the_mean_size": 0.8, "mean_absolute_difference_in_changes_between_members_as_percent_of_their_mean_size": 12.5}, "CCSD(T) against ωB97M-V": {"on_each_member's_sign": {"agree": 2, "disagree": 0}, "on_each_pair's_order": {"agree": 1, "disagree": 0}, "mean_difference": 0.175, "mean_absolute_difference_as_percent_of_the_mean_size": 1.3, "mean_absolute_difference_in_changes_between_members_as_percent_of_their_mean_size": 12.5}}}, {"quantity": "the threshold at 0 K of dissociative attachment, with the electron on what remains, in eV", "methods_and_checks": ["A threshold is the least energy that an electron has to bring for the parts at rest, with no barrier or resonance calculated, and a negative one means that the step gives out energy. Single points in PySCF, in a triple-zeta basis with diffuse functions (quadruple zeta for CCSD(T)), on ωB97X-D3(BJ) structures, with a shared spin–orbit shift and, unless the value is vertical, zero-point energy. A member may never have been made. Each ion has the lowest form that any start reached. Other isomers weren't searched for, and may lie lower. Thresholds of attachment aren't checked against measurements."], "members": [{"member": "e⁻ + ZrH2F → ZrH2⁻ + F", "note": "In the reference determinant of B2GP-PLYP-D3(BJ), ZrH2⁻ is a mixture of spins (⟨S²⟩ is 1.32, against 0.75 for a pure doublet), which makes B2GP-PLYP-D3(BJ) less sure.", "ωB97M-V": 6.23, "PBE0-D3(BJ)": 6.13, "r²SCAN-D4": 6.23, "B2GP-PLYP-D3(BJ)": 6.36, "CCSD(T)": 6.15}, {"member": "e⁻ + ZrHF2 → ZrHF⁻ + F", "note": "In the reference determinant of CCSD(T), ZrHF⁻ is a mixture of spins (⟨S²⟩ is 0.93, against 0.75 for a pure doublet), which makes CCSD(T) and B2GP-PLYP-D3(BJ) less sure.", "ωB97M-V": 6.1, "PBE0-D3(BJ)": 6.02, "r²SCAN-D4": 6.14, "B2GP-PLYP-D3(BJ)": 6.23, "CCSD(T)": 6.03}], "agreement": {"margin": 0.05, "all methods": {"on_each_member's_sign": {"agree": 2, "disagree": 0}, "on_each_pair's_order": {"agree": 1, "disagree": 0}}, "PBE0-D3(BJ) against ωB97M-V": {"on_each_member's_sign": {"agree": 2, "disagree": 0}, "on_each_pair's_order": {"agree": 1, "disagree": 0}, "mean_difference": -0.09, "mean_absolute_difference_as_percent_of_the_mean_size": 1.5, "mean_absolute_difference_in_changes_between_members_as_percent_of_their_mean_size": 15.4}, "r²SCAN-D4 against ωB97M-V": {"on_each_member's_sign": {"agree": 2, "disagree": 0}, "on_each_pair's_order": {"agree": 1, "disagree": 0}, "mean_difference": 0.02, "mean_absolute_difference_as_percent_of_the_mean_size": 0.3, "mean_absolute_difference_in_changes_between_members_as_percent_of_their_mean_size": 30.8}, "B2GP-PLYP-D3(BJ) against ωB97M-V": {"on_each_member's_sign": {"agree": 2, "disagree": 0}, "on_each_pair's_order": {"agree": 1, "disagree": 0}, "mean_difference": 0.13, "mean_absolute_difference_as_percent_of_the_mean_size": 2.1, "mean_absolute_difference_in_changes_between_members_as_percent_of_their_mean_size": 0.0}, "CCSD(T) against ωB97M-V": {"on_each_member's_sign": {"agree": 2, "disagree": 0}, "on_each_pair's_order": {"agree": 1, "disagree": 0}, "mean_difference": -0.075, "mean_absolute_difference_as_percent_of_the_mean_size": 1.2, "mean_absolute_difference_in_changes_between_members_as_percent_of_their_mean_size": 7.7}}}]}